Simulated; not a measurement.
{"formula": "LiEu4B3N6", "space_group": "Im-3m", "property": "vacancy", "of": {"defect": "N vacancy", "charge": 0}, "method": {"name": "r²SCAN supercell, relaxed in a fixed cell", "program": "dft", "known_error": "In 25 pure metals the vacancy's energy was 0.3 eV from the measured one on average and up to 1.1 eV off; no alloy or metallic compound was checked, and of magnetic compounds only two oxides, whose O vacancies were 0.3 and 0.9 eV too high."}, "notes": ["It is in a ferromagnetic supercell of 56 atoms that repeats every 10.4 Å.", "Without a U, a semilocal functional misjudges the 4f shell of Eu. So a vacancy that changes the number of 4f electrons may be 1 eV or more off, and in an oxide one that adds to them is probably too cheap.", "In the compound the chemical potential of N is at most its element's, and wherever it is lower, the vacancy costs less by as much.", "The remaining notes are on the crystal's structure and ground state.", "r²SCAN can make the volume of a compound of divalent Eu 5% too small.", "r²SCAN can choose the wrong magnetic order in a metal."], "caution": "The crystal's structure or ground state is in some doubt; see the notes after the results.", "structure": {"cell": {"a": 7.323}, "sites": [["Li", "2a", 0, 0, 0], ["Eu", "8c", 0.25, 0.25, 0.25], ["B", "6b", 0, 0.5, 0.5], ["N", "12e", 0.3163, 0, 0]], "relaxed_in": "r²SCAN", "starting_structure": "a measured one from the Crystallography Open Database"}, "values": {"formation_energy_with_its_atom_put_in_its_element_eV": 3.55, "the_same_with_no_atom_moved_eV": 3.78, "element_as": "N₂ molecules", "change_of_net_moment_muB": 1.0}, "ground_state": {"method": "r²SCAN", "program": "dft", "energy_above_hull_meV_per_atom": 0, "magnetic_order": "ferromagnetic"}, "notes_on_the_results": {"notes": ["Relaxing moves the nearest atom, B, by 0.01 Å inwards.", "A learned potential (PET-OMat) gave DFT its first guess, and found no other low minimum by pushing the atoms around this vacancy.", "The remaining notes are on the crystal's structure and ground state.", "r²SCAN puts europium's filled 4f states too high, which often closes a gap, and then makes its magnetic order unreliable. In that functional the crystal's electrons nearly fill whole bands, so the real one may well be a semiconductor."]}, "run_times": {"this_property": ["The learned potential PET-OMat, relaxations of a supercell with a vacancy (55 atoms, 1 defect position): 65 s on 16 vCPUs (AMD EPYC).", "r²SCAN relaxation in a fixed cell, 2 runs (3×3×3 k-mesh, spin-polarised): 59 s (56 atoms, 6 steps) and 63 s (55 atoms, 7 steps) on 16 vCPUs (AMD EPYC).", "r²SCAN single point, 3 runs (spin-polarised): from 10 s (14 atoms, 864 k-points) to 2.6 min (55 atoms, 6×6×6 k-mesh) on 16 vCPUs (AMD EPYC), summing to 3.4 min.", "r²SCAN single point (14 atoms, 108 k-points, spin-polarised): 13 s on 4 vCPUs (AMD EPYC).", "Together these used 1.7 vCPU-hours.", "Its runs, timed or not, include those on the perfect crystal, but not any shared ones behind its element's energy."]}}